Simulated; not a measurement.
{"formula": "FeSn4", "space_group": "P4/mmm", "property": "altermagnetism and spin splitting", "method": {"name": "r²SCAN", "program": "dft", "known_error": "Its classing of a given order agreed with a second analysis for all 137 antiferromagnets in our tests, so it is as sure as the calculated order and structure."}, "notes": ["The values leave out spin–orbit coupling.", "The remaining notes are on the crystal's structure and ground state.", "r²SCAN puts the magnetic metals Cr, Fe and Co too low in energy beside many of their compounds, so one that has been made can seem unstable, most of all where that element is among its competing phases. r²SCAN puts grey tin, the reference for Sn, about 0.1 eV per atom too far below white tin, the metal (against the real difference in Mehl et al., arXiv:2010.07168). So a metal's formation energy can be about 0.1 eV too high for each Sn atom, as our fit to measured intermetallics also finds, with a wide scatter. That changes its energy above the hull only where elemental Sn is a competing phase.", "r²SCAN can give a metal moments that are too large, or that the real one lacks, and can choose the wrong order."], "caution": "The crystal's structure or ground state is in some doubt; see the notes after the results.", "structure": {"cell": {"a": 6.23, "c": 3.113}, "sites": [["Fe", "1a", 0, 0, 0], ["Sn", "4k", 0.261, 0.261, 0.5]], "relaxed_in": "r²SCAN", "starting_structure": "a calculated one from the Alexandria database"}, "values": {"is_altermagnet": false, "largest_spin_moment_within_a_sphere_μB": 2.73}, "ground_state": {"method": "r²SCAN", "program": "dft", "energy_above_hull_meV_per_atom": 136, "magnetic_order": "antiferromagnetic"}, "notes_on_the_results": {"notes": ["In the calculated order, spins are opposed in all of the Fe–Fe pairs at 3.11 Å. The real crystal's pattern can be another.", "It isn't an altermagnet, since a translation takes one spin's atoms to the other's, which makes the two spins' bands the same at every k-point. None of the orders that were searched is one.", "The remaining notes are on the crystal's structure and ground state.", "The crystal's relaxation moved far from the starting structure.", "The crystal's relaxation began in space group P4/mcc with 10 atoms in the primitive cell, and ended within 0.03 Å of the higher symmetry of space group P4/mmm."]}}